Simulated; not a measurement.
{"material": "amorphous Si₀.₇Y₀.₃O₁.₁₃N₀.₄₈ on GaN", "family": "amorphous insulators on GaN and silicon carbide", "design": {"channel": "GaN", "host": "Si", "guest": "Y", "share": 0.3, "nitrogen": 0.3}, "what": "one periodic stack of amorphous Si₀.₇Y₀.₃O₁.₁₃N₀.₄₈ and GaN(0001), with two interfaces", "formula": "Ga120Y14H18N146O57Si33", "method": "Quenched from the melt with the learned potential PET-MAD, and partly relaxed in r²SCAN with the channel's inner planes held. The barriers use this stack's line-up, HSE06 edges for the channel, and dielectric-dependent PBE0 edges for the vibrating glass. The channel is two mirrored halves, whose backs are capped with hydrogen and face each other across a gap.", "check_against_measurements": {"summary": "Barriers for holes were compared with 18 photoemission values from three groups, mostly of simple oxides on GaN. A change of insulator within one group's values was 0.63 eV off, against 1.03 eV for predicting no change, but among the metal oxides alone it was hardly better than predicting no change. Barriers for electrons failed the same check (1.6 eV off, no better than no change), and oxynitrides, the interface's own dipole and the other properties are unchecked.", "properties": {"barrier for holes": {"bar": "missed, with an error in a change of 0.63 eV, where 0.5 was allowed and predicting no change gives 1.03", "least_change_taken_as_resolved": "0.65 eV"}}, "failed": {"barrier for electrons": "an error in a change of 1.63 eV, against a bar of 0.50 and 1.60 for predicting no change"}}, "known_limit": "Against 12 measured cases on GaN and SiC, ten of this method's conduction edges were within about 0.8 eV, as often high as low. MgO's was about 3 eV too low, and that of an oxide of Al and Ti 1.5 eV too high. So a change in the barrier for electrons between insulators was no better than predicting none.", "caveats": ["By our own rule, a cell is partly crystallised if its cations' strongest Bragg peak is over half a perfect crystal's. Glassy ones have 0.15 to 0.4 of it, and some lie between.", "The hybrid's gaps of these glasses can miss those of real films by about 2 eV either way. Silica's is 9.9 eV against a measured 8.9 (Afanas'ev and Stesmans, 2000), and MgO's barriers on GaN are 2.3 eV for holes and 0.1 for electrons, against a measured 1.2 and 2.8 (Supardan and colleagues, 2019)."], "against_photoemission": "This very pair wasn't compared. In the check's SiO₂ on GaN, the barrier for holes is within 0.1 eV of the median of 2 series of measurements (whose values span 1.2 eV). Nitrogen moves the valence edge, and this design may miss by another amount.", "quench_ps": 13.8, "partly_crystallised": false, "strongest_bragg_peak_of_the_cations": 0.197, "barriers_ev": {"electrons": 2.231, "holes": 0.868}, "r2scan_gap_at_one_k_point_ev": 1.205, "largest_force_left_ev_angstrom": 0.07, "structure_from_learned_potential": {"lattice_angstrom": [[9.567, 5.524, 0.0], [-9.567, 5.524, 0.0], [0.0, 0.0, 47.796]], "sites_fractional": [["Ga", 0.0014, 0.506, 0.5883], ["Ga", 0.1728, 0.8362, 0.5874], ["Ga", 0.0082, 0.0037, 0.592], ["Ga", 0.1631, 0.3363, 0.5926], ["Ga", 0.3289, 0.6623, 0.5864], ["Ga", 0.3349, 0.1702, 0.5843], ["Ga", 0.5012, 0.4977, 0.5861], ["Ga", 0.6601, 0.8352, 0.5869], ["Ga", 0.498, 0.003, 0.585], ["Ga", 0.6694, 0.3374, 0.5831], ["Ga", 0.8432, 0.6801, 0.588], ["Ga", 0.8377, 0.1705, 0.58], ["N", 0.1643, 0.6679, 0.5729], ["N", 0.3335, 0.0019, 0.572], ["N", 0.1654, 0.1722, 0.5755], ["N", 0.3323, 0.4953, 0.5743], ["N", 0.4933, 0.8333, 0.5726], ["N", 0.5033, 0.335, 0.571], ["N", 0.6705, 0.672, 0.5752], ["N", 0.8364, 0.0006, 0.5754], ["N", 0.6685, 0.1669, 0.5722], ["N", 0.8363, 0.5085, 0.5745], ["N", 0.0069, 0.8416, 0.5739], ["N", 0.001, 0.34, 0.5733], ["Ga", 0.1665, 0.6674, 0.5327], ["Ga", 0.3325, 0.9995, 0.5319], ["Ga", 0.1652, 0.1677, 0.534], ["Ga", 0.3324, 0.4983, 0.5334], ["Ga", 0.4983, 0.8326, 0.5323], ["Ga", 0.4997, 0.3336, 0.5313], ["Ga", 0.6675, 0.6669, 0.5333], ["Ga", 0.8346, 0.9981, 0.5328], ["Ga", 0.6656, 0.166, 0.5311], ["Ga", 0.8353, 0.5025, 0.5329], ["Ga", 0.0016, 0.8352, 0.5333], ["Ga", 0.0031, 0.3367, 0.5323], ["N", 0.0, 0.5, 0.5193], ["N", 0.1667, 0.8333, 0.5193], ["N", 0.0, 0.0, 0.5193], ["N", 0.1667, 0.3333, 0.5193], ["N", 0.3333, 0.6667, 0.5193], ["N", 0.3333, 0.1667, 0.5193], ["N", 0.5, 0.5, 0.5193], ["N", 0.6667, 0.8333, 0.5193], ["N", 0.5, 0.0, 0.5193], ["N", 0.6667, 0.3333, 0.5193], ["N", 0.8333, 0.6667, 0.5193], ["N", 0.8333, 0.1667, 0.5193], ["Ga", 0.0, 0.5, 0.4784], ["Ga", 0.1667, 0.8333, 0.4784], ["Ga", 0.0, 0.0, 0.4784], ["Ga", 0.1667, 0.3333, 0.4784], ["Ga", 0.3333, 0.6667, 0.4784], ["Ga", 0.3333, 0.1667, 0.4784], ["Ga", 0.5, 0.5, 0.4784], ["Ga", 0.6667, 0.8333, 0.4784], ["Ga", 0.5, 0.0, 0.4784], ["Ga", 0.6667, 0.3333, 0.4784], ["Ga", 0.8333, 0.6667, 0.4784], ["Ga", 0.8333, 0.1667, 0.4784], ["N", 0.1667, 0.6667, 0.465], ["N", 0.3333, 1.0, 0.465], ["N", 0.1667, 0.1667, 0.465], ["N", 0.3333, 0.5, 0.465], ["N", 0.5, 0.8333, 0.465], ["N", 0.5, 0.3333, 0.465], ["N", 0.6667, 0.6667, 0.465], ["N", 0.8333, 1.0, 0.465], ["N", 0.6667, 0.1667, 0.465], ["N", 0.8333, 0.5, 0.465], ["N", 0.0, 0.8333, 0.465], ["N", 1.0, 0.3333, 0.465], ["Ga", 0.1667, 0.6667, 0.424], ["Ga", 0.3333, 1.0, 0.424], ["Ga", 0.1667, 0.1667, 0.424], ["Ga", 0.3333, 0.5, 0.424], ["Ga", 0.5, 0.8333, 0.424], ["Ga", 0.5, 0.3333, 0.424], ["Ga", 0.6667, 0.6667, 0.424], ["Ga", 0.8333, 1.0, 0.424], ["Ga", 0.6667, 0.1667, 0.424], ["Ga", 0.8333, 0.5, 0.424], ["Ga", 0.0, 0.8333, 0.424], ["Ga", 1.0, 0.3333, 0.424], ["N", 0.0, 0.5, 0.4106], ["N", 0.1667, 0.8333, 0.4106], ["N", 0.0, 0.0, 0.4106], ["N", 0.1667, 0.3333, 0.4106], ["N", 0.3333, 0.6667, 0.4106], ["N", 0.3333, 0.1667, 0.4106], ["N", 0.5, 0.5, 0.4106], ["N", 0.6667, 0.8333, 0.4106], ["N", 0.5, 0.0, 0.4106], ["N", 0.6667, 0.3333, 0.4106], ["N", 0.8333, 0.6667, 0.4106], ["N", 0.8333, 0.1667, 0.4106], ["Ga", 0.0, 0.5, 0.3697], ["Ga", 0.1667, 0.8333, 0.3697], ["Ga", 0.0, 0.0, 0.3697], ["Ga", 0.1667, 0.3333, 0.3697], ["Ga", 0.3333, 0.6667, 0.3697], ["Ga", 0.3333, 0.1667, 0.3697], ["Ga", 0.5, 0.5, 0.3697], ["Ga", 0.6667, 0.8333, 0.3697], ["Ga", 0.5, 0.0, 0.3697], ["Ga", 0.6667, 0.3333, 0.3697], ["Ga", 0.8333, 0.6667, 0.3697], ["Ga", 0.8333, 0.1667, 0.3697], ["N", 0.1667, 0.6667, 0.3563], ["N", 0.3333, 1.0, 0.3563], ["N", 0.1667, 0.1667, 0.3563], ["N", 0.3333, 0.5, 0.3563], ["N", 0.5, 0.8333, 0.3563], ["N", 0.5, 0.3333, 0.3563], ["N", 0.6667, 0.6667, 0.3563], ["N", 0.8333, 1.0, 0.3563], ["N", 0.6667, 0.1667, 0.3563], ["N", 0.8333, 0.5, 0.3563], ["N", 0.0, 0.8333, 0.3563], ["N", 1.0, 0.3333, 0.3563], ["H", 0.3333, 1.0, 0.3349], ["H", 0.1667, 0.1667, 0.3349], ["H", 0.3333, 0.5, 0.3349], ["H", 0.5, 0.8333, 0.3349], ["H", 0.6667, 0.6667, 0.3349], ["H", 0.6667, 0.1667, 0.3349], ["H", 0.8333, 0.5, 0.3349], ["H", 0.0, 0.8333, 0.3349], ["H", 1.0, 0.3333, 0.3349], ["Ga", 0.0007, 0.4871, 0.0013], ["Ga", 0.1619, 0.8247, 0.9993], ["Ga", 0.9997, 0.9962, 0.9972], ["Ga", 0.1649, 0.3292, 0.9989], ["Ga", 0.3366, 0.6675, 0.0065], ["Ga", 0.3316, 0.1701, 0.0021], ["Ga", 0.5128, 0.5043, 0.9966], ["Ga", 0.6614, 0.8292, 0.0012], ["Ga", 0.4996, 0.0107, 0.0017], ["Ga", 0.6766, 0.3409, 0.9996], ["Ga", 0.8451, 0.6678, 0.997], ["Ga", 0.8354, 0.1646, 0.999], ["N", 0.1674, 0.662, 0.0141], ["N", 0.3269, 0.997, 0.0127], ["N", 0.1639, 0.164, 0.0136], ["N", 0.3425, 0.501, 0.0113], ["N", 0.4985, 0.8409, 0.0147], ["N", 0.5041, 0.3381, 0.0134], ["N", 0.6742, 0.667, 0.0117], ["N", 0.8307, 0.9944, 0.0125], ["N", 0.6698, 0.1706, 0.0137], ["N", 0.8399, 0.502, 0.014], ["N", 0.0016, 0.8307, 0.0134], ["N", 0.0014, 0.3257, 0.0155], ["Ga", 0.165, 0.6662, 0.0551], ["Ga", 0.3317, 0.999, 0.0543], ["Ga", 0.1651, 0.1656, 0.0541], ["Ga", 0.3345, 0.4976, 0.0542], ["Ga", 0.5013, 0.8358, 0.0556], ["Ga", 0.5014, 0.3348, 0.0541], ["Ga", 0.6684, 0.666, 0.0535], ["Ga", 0.8343, 0.0002, 0.0536], ["Ga", 0.6685, 0.1684, 0.0543], ["Ga", 0.8339, 0.5007, 0.0542], ["Ga", 0.9994, 0.8329, 0.0537], ["Ga", 0.9999, 0.3321, 0.055], ["N", 0.0, 0.5, 0.0677], ["N", 0.1667, 0.8333, 0.0677], ["N", 0.0, 0.0, 0.0677], ["N", 0.1667, 0.3333, 0.0677], ["N", 0.3333, 0.6667, 0.0677], ["N", 0.3333, 0.1667, 0.0677], ["N", 0.5, 0.5, 0.0677], ["N", 0.6667, 0.8333, 0.0677], ["N", 0.5, 0.0, 0.0677], ["N", 0.6667, 0.3333, 0.0677], ["N", 0.8333, 0.6667, 0.0677], ["N", 0.8333, 0.1667, 0.0677], ["Ga", 0.0, 0.5, 0.1087], ["Ga", 0.1667, 0.8333, 0.1087], ["Ga", 0.0, 0.0, 0.1087], ["Ga", 0.1667, 0.3333, 0.1087], ["Ga", 0.3333, 0.6667, 0.1087], ["Ga", 0.3333, 0.1667, 0.1087], ["Ga", 0.5, 0.5, 0.1087], ["Ga", 0.6667, 0.8333, 0.1087], ["Ga", 0.5, 0.0, 0.1087], ["Ga", 0.6667, 0.3333, 0.1087], ["Ga", 0.8333, 0.6667, 0.1087], ["Ga", 0.8333, 0.1667, 0.1087], ["N", 0.1667, 0.6667, 0.1221], ["N", 0.3333, 1.0, 0.1221], ["N", 0.1667, 0.1667, 0.1221], ["N", 0.3333, 0.5, 0.1221], ["N", 0.5, 0.8333, 0.1221], ["N", 0.5, 0.3333, 0.1221], ["N", 0.6667, 0.6667, 0.1221], ["N", 0.8333, 1.0, 0.1221], ["N", 0.6667, 0.1667, 0.1221], ["N", 0.8333, 0.5, 0.1221], ["N", 0.0, 0.8333, 0.1221], ["N", 1.0, 0.3333, 0.1221], ["Ga", 0.1667, 0.6667, 0.163], ["Ga", 0.3333, 1.0, 0.163], ["Ga", 0.1667, 0.1667, 0.163], ["Ga", 0.3333, 0.5, 0.163], ["Ga", 0.5, 0.8333, 0.163], ["Ga", 0.5, 0.3333, 0.163], ["Ga", 0.6667, 0.6667, 0.163], ["Ga", 0.8333, 1.0, 0.163], ["Ga", 0.6667, 0.1667, 0.163], ["Ga", 0.8333, 0.5, 0.163], ["Ga", 0.0, 0.8333, 0.163], ["Ga", 1.0, 0.3333, 0.163], ["N", 0.0, 0.5, 0.1764], ["N", 0.1667, 0.8333, 0.1764], ["N", 0.0, 0.0, 0.1764], ["N", 0.1667, 0.3333, 0.1764], ["N", 0.3333, 0.6667, 0.1764], ["N", 0.3333, 0.1667, 0.1764], ["N", 0.5, 0.5, 0.1764], ["N", 0.6667, 0.8333, 0.1764], ["N", 0.5, 0.0, 0.1764], ["N", 0.6667, 0.3333, 0.1764], ["N", 0.8333, 0.6667, 0.1764], ["N", 0.8333, 0.1667, 0.1764], ["Ga", 0.0, 0.5, 0.2174], ["Ga", 0.1667, 0.8333, 0.2174], ["Ga", 0.0, 0.0, 0.2174], ["Ga", 0.1667, 0.3333, 0.2174], ["Ga", 0.3333, 0.6667, 0.2174], ["Ga", 0.3333, 0.1667, 0.2174], ["Ga", 0.5, 0.5, 0.2174], ["Ga", 0.6667, 0.8333, 0.2174], ["Ga", 0.5, 0.0, 0.2174], ["Ga", 0.6667, 0.3333, 0.2174], ["Ga", 0.8333, 0.6667, 0.2174], ["Ga", 0.8333, 0.1667, 0.2174], ["N", 0.1667, 0.6667, 0.2307], ["N", 0.3333, 1.0, 0.2307], ["N", 0.1667, 0.1667, 0.2307], ["N", 0.3333, 0.5, 0.2307], ["N", 0.5, 0.8333, 0.2307], ["N", 0.5, 0.3333, 0.2307], ["N", 0.6667, 0.6667, 0.2307], ["N", 0.8333, 1.0, 0.2307], ["N", 0.6667, 0.1667, 0.2307], ["N", 0.8333, 0.5, 0.2307], ["N", 0.0, 0.8333, 0.2307], ["N", 1.0, 0.3333, 0.2307], ["H", 0.3333, 1.0, 0.2521], ["H", 0.1667, 0.1667, 0.2521], ["H", 0.3333, 0.5, 0.2521], ["H", 0.5, 0.8333, 0.2521], ["H", 0.6667, 0.6667, 0.2521], ["H", 0.6667, 0.1667, 0.2521], ["H", 0.8333, 0.5, 0.2521], ["H", 0.0, 0.8333, 0.2521], ["H", 1.0, 0.3333, 0.2521], ["N", 0.308, 0.5598, 0.8636], ["N", 0.2196, 0.821, 0.7208], ["Si", 0.0392, 0.8532, 0.6408], ["O", 0.4376, 0.0563, 0.7464], ["Si", 0.5318, 0.6808, 0.9391], ["Si", 0.2423, 0.3917, 0.8597], ["Y", 0.2441, 0.6649, 0.9], ["N", 0.844, 0.17, 0.96], ["N", 0.1587, 0.8861, 0.8396], ["N", 0.5027, 0.0332, 0.6269], ["Si", 0.8108, 0.3865, 0.7207], ["Si", 0.3713, 0.6932, 0.8392], ["N", 0.7271, 0.043, 0.662], ["Si", 0.5045, 0.2038, 0.9513], ["Y", 0.3875, 0.1439, 0.7064], ["O", 0.9891, 0.1736, 0.7527], ["Si", 0.789, 0.6691, 0.88], ["Y", 0.0722, 0.8859, 0.9282], ["N", 0.5841, 0.0466, 0.899], ["Si", 0.6998, 0.51, 0.9442], ["O", 0.4207, 0.5648, 0.7036], ["Y", 0.9901, 0.1475, 0.6571], ["Si", 0.0955, 0.8578, 0.708], ["N", 0.3699, 0.8203, 0.8597], ["Y", 0.159, 0.4117, 0.79], ["Y", 0.9623, 0.1007, 0.8306], ["N", 0.8279, 0.98, 0.7906], ["N", 0.5791, 0.9671, 0.7152], ["O", 0.002, 0.2965, 0.9144], ["Si", 0.3752, 0.6851, 0.7777], ["Si", 0.1454, 0.5052, 0.6399], ["O", 0.0048, 0.9629, 0.961], ["O", 0.6232, 0.292, 0.8727], ["O", 0.3385, 0.0172, 0.6709], ["O", 0.9186, 0.3289, 0.7277], ["O", 0.8814, 0.3766, 0.88], ["O", 0.8724, 0.0765, 0.7055], ["Y", 0.6211, 0.8877, 0.8742], ["Si", 0.0048, 0.6075, 0.9489], ["O", 0.6676, 0.6954, 0.8713], ["O", 0.9009, 0.707, 0.6271], ["N", 0.1038, 0.3362, 0.6301], ["Si", 0.8517, 0.1267, 0.7763], ["O", 0.675, 0.3159, 0.622], ["Si", 0.7052, 0.9743, 0.6947], ["O", 0.0686, 0.3104, 0.8616], ["O", 0.6663, 0.8078, 0.6926], ["O", 0.8983, 0.8749, 0.8357], ["N", 0.1218, 0.2955, 0.6991], ["O", 0.3791, 0.1796, 0.6211], ["O", 0.524, 0.6864, 0.777], ["O", 0.5712, 0.7917, 0.9659], ["O", 0.3842, 0.8212, 0.7635], ["O", 0.8295, 0.505, 0.7438], ["O", 0.281, 0.5518, 0.7554], ["Y", 0.6544, 0.0066, 0.9396], ["Si", 0.2101, 0.9852, 0.8083], ["Si", 0.5205, 0.1491, 0.8904], ["O", 0.9396, 0.2529, 0.7994], ["Y", 0.0075, 0.9545, 0.7627], ["O", 0.4862, 0.2186, 0.9182], ["Si", 0.8141, 0.6457, 0.7433], ["O", 0.7359, 0.5174, 0.9074], ["Si", 0.6158, 0.6436, 0.6976], ["O", 0.8368, 0.1046, 0.871], ["O", 0.8064, 0.5568, 0.8594], ["O", 0.134, 0.7648, 0.9614], ["N", 0.9459, 0.8073, 0.8871], ["O", 0.281, 0.6201, 0.6225], ["Si", 0.2514, 0.1426, 0.8824], ["N", 0.0187, 0.9908, 0.6318], ["O", 0.95, 0.7762, 0.7271], ["Si", 0.0209, 0.8909, 0.857], ["O", 0.1802, 0.5612, 0.6721], ["N", 0.6375, 0.561, 0.6712], ["O", 0.2477, 0.3277, 0.8282], ["O", 0.1515, 0.0201, 0.7175], ["Si", 0.9841, 0.2289, 0.7202], ["O", 0.6198, 0.807, 0.9164], ["Y", 0.8093, 0.5068, 0.6514], ["N", 0.366, 0.0899, 0.8716], ["Y", 0.3087, 0.3357, 0.9337], ["O", 0.1064, 0.067, 0.8635], ["N", 0.5599, 0.5422, 0.9505], ["O", 0.2025, 0.1133, 0.9145], ["Y", 0.7088, 0.7685, 0.8064], ["N", 0.1201, 0.0794, 0.8022], ["O", 0.8315, 0.721, 0.7738], ["Si", 0.7672, 0.4267, 0.8801], ["O", 0.5431, 0.7724, 0.8328], ["N", 0.149, 0.3224, 0.9603], ["O", 0.3234, 0.3389, 0.7801], ["O", 0.0383, 0.6152, 0.9162], ["O", 0.527, 0.4676, 0.6223], ["N", 0.1904, 0.9075, 0.7771], ["Si", 0.996, 0.3119, 0.9497], ["N", 0.0018, 0.4658, 0.9621], ["Si", 0.2954, 0.3847, 0.696], ["Si", 0.5852, 0.9423, 0.6431], ["Y", 0.3327, 0.7208, 0.6988], ["O", 0.3685, 0.5994, 0.9293], ["O", 0.0392, 0.8214, 0.6752], ["O", 0.3626, 0.1456, 0.8122], ["Y", 0.4565, 0.4984, 0.7494], ["O", 0.5307, 0.2905, 0.6635], ["O", 0.5057, 0.062, 0.9622], ["O", 0.22, 0.8526, 0.8966], ["O", 0.6096, 0.8425, 0.6227], ["Si", 0.3388, 0.9244, 0.6453], ["N", 0.6531, 0.352, 0.9599], ["O", 0.0014, 0.5105, 0.628], ["O", 0.8407, 0.4479, 0.6902], ["O", 0.3432, 0.3716, 0.6646], ["N", 0.6625, 0.6115, 0.7289], ["N", 0.2855, 0.6276, 0.808], ["Si", 0.5042, 0.4305, 0.6547], ["O", 0.7146, 0.1248, 0.7631], ["O", 0.3029, 0.3148, 0.8808], ["N", 0.8607, 0.6323, 0.9569], ["O", 0.3675, 0.3241, 0.7178], ["O", 0.6495, 0.2475, 0.7238], ["N", 0.1874, 0.8526, 0.6275], ["Si", 0.2855, 0.9099, 0.8656], ["Si", 0.2933, 0.8935, 0.753], ["Si", 0.2777, 0.2276, 0.8053], ["O", 0.3642, 0.2022, 0.9636], ["Si", 0.5202, 0.2009, 0.6345], ["O", 0.4234, 0.8423, 0.659], ["Si", 0.934, 0.2628, 0.8834], ["Si", 0.6002, 0.0889, 0.7379]]}, "structure_after_r2scan": {"lattice_angstrom": [[9.567, 5.524, 0.0], [-9.567, 5.524, 0.0], [0.0, 0.0, 47.796]], "sites_fractional": [["Ga", 0.0012, 0.5064, 0.5885], ["Ga", 0.1725, 0.8365, 0.5876], ["Ga", 0.0076, 0.0036, 0.5921], ["Ga", 0.1623, 0.3363, 0.5927], ["Ga", 0.3284, 0.6619, 0.5865], ["Ga", 0.3347, 0.1709, 0.5844], ["Ga", 0.5016, 0.4981, 0.5864], ["Ga", 0.6595, 0.8357, 0.5873], ["Ga", 0.4979, 0.0034, 0.5854], ["Ga", 0.6692, 0.3375, 0.5835], ["Ga", 0.8428, 0.6803, 0.5882], ["Ga", 0.8383, 0.1719, 0.5809], ["N", 0.1644, 0.6683, 0.573], ["N", 0.3338, 0.0025, 0.5721], ["N", 0.1653, 0.1723, 0.5755], ["N", 0.333, 0.4956, 0.5744], ["N", 0.4929, 0.8337, 0.5728], ["N", 0.5037, 0.3357, 0.5711], ["N", 0.6705, 0.6729, 0.5752], ["N", 0.8359, 0.0012, 0.5756], ["N", 0.6685, 0.1673, 0.5724], ["N", 0.836, 0.5085, 0.5746], ["N", 0.0068, 0.8416, 0.5739], ["N", 0.0014, 0.3411, 0.5733], ["Ga", 0.1664, 0.6674, 0.5329], ["Ga", 0.3326, 0.9995, 0.5321], ["Ga", 0.1652, 0.1678, 0.5341], ["Ga", 0.3325, 0.4982, 0.5336], ["Ga", 0.4981, 0.8327, 0.5325], ["Ga", 0.4998, 0.3337, 0.5315], ["Ga", 0.6675, 0.6671, 0.5335], ["Ga", 0.8345, 0.9984, 0.5331], ["Ga", 0.6657, 0.1661, 0.5314], ["Ga", 0.8353, 0.5026, 0.5331], ["Ga", 0.0017, 0.8352, 0.5334], ["Ga", 0.0029, 0.3367, 0.5325], ["N", 0.0, 0.5, 0.5193], ["N", 0.1667, 0.8333, 0.5193], ["N", 0.0, 0.0, 0.5193], ["N", 0.1667, 0.3333, 0.5193], ["N", 0.3333, 0.6667, 0.5193], ["N", 0.3333, 0.1667, 0.5193], ["N", 0.5, 0.5, 0.5193], ["N", 0.6667, 0.8333, 0.5193], ["N", 0.5, 0.0, 0.5193], ["N", 0.6667, 0.3333, 0.5193], ["N", 0.8333, 0.6667, 0.5193], ["N", 0.8333, 0.1667, 0.5193], ["Ga", 0.0, 0.5, 0.4784], ["Ga", 0.1667, 0.8333, 0.4784], ["Ga", 0.0, 0.0, 0.4784], ["Ga", 0.1667, 0.3333, 0.4784], ["Ga", 0.3333, 0.6667, 0.4784], ["Ga", 0.3333, 0.1667, 0.4784], ["Ga", 0.5, 0.5, 0.4784], ["Ga", 0.6667, 0.8333, 0.4784], ["Ga", 0.5, 0.0, 0.4784], ["Ga", 0.6667, 0.3333, 0.4784], ["Ga", 0.8333, 0.6667, 0.4784], ["Ga", 0.8333, 0.1667, 0.4784], ["N", 0.1667, 0.6667, 0.465], ["N", 0.3333, 1.0, 0.465], ["N", 0.1667, 0.1667, 0.465], ["N", 0.3333, 0.5, 0.465], ["N", 0.5, 0.8333, 0.465], ["N", 0.5, 0.3333, 0.465], ["N", 0.6667, 0.6667, 0.465], ["N", 0.8333, 1.0, 0.465], ["N", 0.6667, 0.1667, 0.465], ["N", 0.8333, 0.5, 0.465], ["N", 0.0, 0.8333, 0.465], ["N", 1.0, 0.3333, 0.465], ["Ga", 0.1667, 0.6667, 0.424], ["Ga", 0.3333, 1.0, 0.424], ["Ga", 0.1667, 0.1667, 0.424], ["Ga", 0.3333, 0.5, 0.424], ["Ga", 0.5, 0.8333, 0.424], ["Ga", 0.5, 0.3333, 0.424], ["Ga", 0.6667, 0.6667, 0.424], ["Ga", 0.8333, 1.0, 0.424], ["Ga", 0.6667, 0.1667, 0.424], ["Ga", 0.8333, 0.5, 0.424], ["Ga", 0.0, 0.8333, 0.424], ["Ga", 1.0, 0.3333, 0.424], ["N", 0.0, 0.5, 0.4106], ["N", 0.1667, 0.8333, 0.4106], ["N", 0.0, 0.0, 0.4106], ["N", 0.1667, 0.3333, 0.4106], ["N", 0.3333, 0.6667, 0.4106], ["N", 0.3333, 0.1667, 0.4106], ["N", 0.5, 0.5, 0.4106], ["N", 0.6667, 0.8333, 0.4106], ["N", 0.5, 0.0, 0.4106], ["N", 0.6667, 0.3333, 0.4106], ["N", 0.8333, 0.6667, 0.4106], ["N", 0.8333, 0.1667, 0.4106], ["Ga", 0.0, 0.5, 0.3697], ["Ga", 0.1667, 0.8333, 0.3697], ["Ga", 0.0, 0.0, 0.3697], ["Ga", 0.1667, 0.3333, 0.3697], ["Ga", 0.3333, 0.6667, 0.3697], ["Ga", 0.3333, 0.1667, 0.3697], ["Ga", 0.5, 0.5, 0.3697], ["Ga", 0.6667, 0.8333, 0.3697], ["Ga", 0.5, 0.0, 0.3697], ["Ga", 0.6667, 0.3333, 0.3697], ["Ga", 0.8333, 0.6667, 0.3697], ["Ga", 0.8333, 0.1667, 0.3697], ["N", 0.1667, 0.6667, 0.3563], ["N", 0.3333, 1.0, 0.3563], ["N", 0.1667, 0.1667, 0.3563], ["N", 0.3333, 0.5, 0.3563], ["N", 0.5, 0.8333, 0.3563], ["N", 0.5, 0.3333, 0.3563], ["N", 0.6667, 0.6667, 0.3563], ["N", 0.8333, 1.0, 0.3563], ["N", 0.6667, 0.1667, 0.3563], ["N", 0.8333, 0.5, 0.3563], ["N", 0.0, 0.8333, 0.3563], ["N", 1.0, 0.3333, 0.3563], ["H", 0.3333, 1.0, 0.3349], ["H", 0.1667, 0.1667, 0.3349], ["H", 0.3333, 0.5, 0.3349], ["H", 0.5, 0.8333, 0.3349], ["H", 0.6667, 0.6667, 0.3349], ["H", 0.6667, 0.1667, 0.3349], ["H", 0.8333, 0.5, 0.3349], ["H", 0.0, 0.8333, 0.3349], ["H", 1.0, 0.3333, 0.3349], ["Ga", 0.0002, 0.4853, 0.0013], ["Ga", 0.1598, 0.8215, 0.9992], ["Ga", 0.9976, 0.9933, 0.9971], ["Ga", 0.163, 0.327, 0.999], ["Ga", 0.3395, 0.6683, 0.0048], ["Ga", 0.3299, 0.1677, 0.0023], ["Ga", 0.5103, 0.5014, 0.9963], ["Ga", 0.6578, 0.8257, 0.0013], ["Ga", 0.4977, 0.0086, 0.0022], ["Ga", 0.6743, 0.3382, 0.9996], ["Ga", 0.8429, 0.6653, 0.9969], ["Ga", 0.833, 0.1626, 0.9986], ["N", 0.1685, 0.6603, 0.0138], ["N", 0.3247, 0.9946, 0.0129], ["N", 0.1622, 0.1615, 0.0136], ["N", 0.3411, 0.4998, 0.0113], ["N", 0.4987, 0.8412, 0.0152], ["N", 0.5026, 0.336, 0.0135], ["N", 0.6724, 0.6648, 0.0116], ["N", 0.8283, 0.9919, 0.0123], ["N", 0.6683, 0.1691, 0.0138], ["N", 0.8387, 0.5, 0.0139], ["N", 0.0002, 0.8279, 0.0134], ["N", 0.9992, 0.3232, 0.0154], ["Ga", 0.1657, 0.6661, 0.0547], ["Ga", 0.3312, 0.9987, 0.0543], ["Ga", 0.1647, 0.1653, 0.054], ["Ga", 0.3345, 0.498, 0.0538], ["Ga", 0.5008, 0.8355, 0.0557], ["Ga", 0.5012, 0.3348, 0.0541], ["Ga", 0.6682, 0.6655, 0.0534], ["Ga", 0.8338, 0.9998, 0.0534], ["Ga", 0.6684, 0.1683, 0.0543], ["Ga", 0.8337, 0.5004, 0.0541], ["Ga", 0.9992, 0.8325, 0.0536], ["Ga", 0.9996, 0.3317, 0.0549], ["N", 0.0, 0.5, 0.0677], ["N", 0.1667, 0.8333, 0.0677], ["N", 0.0, 0.0, 0.0677], ["N", 0.1667, 0.3333, 0.0677], ["N", 0.3333, 0.6667, 0.0677], ["N", 0.3333, 0.1667, 0.0677], ["N", 0.5, 0.5, 0.0677], ["N", 0.6667, 0.8333, 0.0677], ["N", 0.5, 0.0, 0.0677], ["N", 0.6667, 0.3333, 0.0677], ["N", 0.8333, 0.6667, 0.0677], ["N", 0.8333, 0.1667, 0.0677], ["Ga", 0.0, 0.5, 0.1087], ["Ga", 0.1667, 0.8333, 0.1087], ["Ga", 0.0, 0.0, 0.1087], ["Ga", 0.1667, 0.3333, 0.1087], ["Ga", 0.3333, 0.6667, 0.1087], ["Ga", 0.3333, 0.1667, 0.1087], ["Ga", 0.5, 0.5, 0.1087], ["Ga", 0.6667, 0.8333, 0.1087], ["Ga", 0.5, 0.0, 0.1087], ["Ga", 0.6667, 0.3333, 0.1087], ["Ga", 0.8333, 0.6667, 0.1087], ["Ga", 0.8333, 0.1667, 0.1087], ["N", 0.1667, 0.6667, 0.1221], ["N", 0.3333, 1.0, 0.1221], ["N", 0.1667, 0.1667, 0.1221], ["N", 0.3333, 0.5, 0.1221], ["N", 0.5, 0.8333, 0.1221], ["N", 0.5, 0.3333, 0.1221], ["N", 0.6667, 0.6667, 0.1221], ["N", 0.8333, 1.0, 0.1221], ["N", 0.6667, 0.1667, 0.1221], ["N", 0.8333, 0.5, 0.1221], ["N", 0.0, 0.8333, 0.1221], ["N", 1.0, 0.3333, 0.1221], ["Ga", 0.1667, 0.6667, 0.163], ["Ga", 0.3333, 1.0, 0.163], ["Ga", 0.1667, 0.1667, 0.163], ["Ga", 0.3333, 0.5, 0.163], ["Ga", 0.5, 0.8333, 0.163], ["Ga", 0.5, 0.3333, 0.163], ["Ga", 0.6667, 0.6667, 0.163], ["Ga", 0.8333, 1.0, 0.163], ["Ga", 0.6667, 0.1667, 0.163], ["Ga", 0.8333, 0.5, 0.163], ["Ga", 0.0, 0.8333, 0.163], ["Ga", 1.0, 0.3333, 0.163], ["N", 0.0, 0.5, 0.1764], ["N", 0.1667, 0.8333, 0.1764], ["N", 0.0, 0.0, 0.1764], ["N", 0.1667, 0.3333, 0.1764], ["N", 0.3333, 0.6667, 0.1764], ["N", 0.3333, 0.1667, 0.1764], ["N", 0.5, 0.5, 0.1764], ["N", 0.6667, 0.8333, 0.1764], ["N", 0.5, 0.0, 0.1764], ["N", 0.6667, 0.3333, 0.1764], ["N", 0.8333, 0.6667, 0.1764], ["N", 0.8333, 0.1667, 0.1764], ["Ga", 0.0, 0.5, 0.2174], ["Ga", 0.1667, 0.8333, 0.2174], ["Ga", 0.0, 0.0, 0.2174], ["Ga", 0.1667, 0.3333, 0.2174], ["Ga", 0.3333, 0.6667, 0.2174], ["Ga", 0.3333, 0.1667, 0.2174], ["Ga", 0.5, 0.5, 0.2174], ["Ga", 0.6667, 0.8333, 0.2174], ["Ga", 0.5, 0.0, 0.2174], ["Ga", 0.6667, 0.3333, 0.2174], ["Ga", 0.8333, 0.6667, 0.2174], ["Ga", 0.8333, 0.1667, 0.2174], ["N", 0.1667, 0.6667, 0.2307], ["N", 0.3333, 1.0, 0.2307], ["N", 0.1667, 0.1667, 0.2307], ["N", 0.3333, 0.5, 0.2307], ["N", 0.5, 0.8333, 0.2307], ["N", 0.5, 0.3333, 0.2307], ["N", 0.6667, 0.6667, 0.2307], ["N", 0.8333, 1.0, 0.2307], ["N", 0.6667, 0.1667, 0.2307], ["N", 0.8333, 0.5, 0.2307], ["N", 0.0, 0.8333, 0.2307], ["N", 1.0, 0.3333, 0.2307], ["H", 0.3333, 1.0, 0.2521], ["H", 0.1667, 0.1667, 0.2521], ["H", 0.3333, 0.5, 0.2521], ["H", 0.5, 0.8333, 0.2521], ["H", 0.6667, 0.6667, 0.2521], ["H", 0.6667, 0.1667, 0.2521], ["H", 0.8333, 0.5, 0.2521], ["H", 0.0, 0.8333, 0.2521], ["H", 1.0, 0.3333, 0.2521], ["N", 0.2993, 0.5507, 0.8633], ["N", 0.2208, 0.8279, 0.72], ["Si", 0.0378, 0.8531, 0.6408], ["O", 0.4357, 0.0548, 0.7477], ["Si", 0.525, 0.6708, 0.9395], ["Si", 0.2339, 0.3825, 0.8597], ["Y", 0.2346, 0.6561, 0.8994], ["N", 0.8376, 0.1654, 0.9595], ["N", 0.1456, 0.8757, 0.8395], ["N", 0.502, 0.0343, 0.6271], ["Si", 0.8081, 0.3875, 0.7213], ["Si", 0.3642, 0.6848, 0.8389], ["N", 0.7263, 0.0413, 0.6625], ["Si", 0.498, 0.1958, 0.9515], ["Y", 0.3817, 0.1371, 0.7073], ["O", 0.9883, 0.1793, 0.7534], ["Si", 0.777, 0.654, 0.8806], ["Y", 0.0601, 0.8749, 0.9279], ["N", 0.5682, 0.0261, 0.8998], ["Si", 0.6936, 0.5014, 0.9445], ["O", 0.419, 0.5628, 0.7044], ["Y", 0.9892, 0.1467, 0.6578], ["Si", 0.0913, 0.8573, 0.7079], ["N", 0.3584, 0.8101, 0.8589], ["Y", 0.1511, 0.4049, 0.79], ["Y", 0.9534, 0.0933, 0.831], ["N", 0.8237, 0.9772, 0.7895], ["N", 0.5772, 0.9726, 0.7151], ["O", 0.0054, 0.2928, 0.9145], ["Si", 0.3679, 0.6767, 0.7769], ["Si", 0.144, 0.5045, 0.64], ["O", 0.9949, 0.9524, 0.9611], ["O", 0.6145, 0.2755, 0.8731], ["O", 0.3388, 0.0227, 0.6701], ["O", 0.9156, 0.3289, 0.7269], ["O", 0.8727, 0.365, 0.8816], ["O", 0.8716, 0.0767, 0.7062], ["Y", 0.6151, 0.8722, 0.8751], ["Si", 0.9987, 0.6007, 0.9489], ["O", 0.6503, 0.6744, 0.8735], ["O", 0.8998, 0.707, 0.627], ["N", 0.1008, 0.3337, 0.6302], ["Si", 0.8484, 0.1266, 0.7766], ["O", 0.6747, 0.3149, 0.6223], ["Si", 0.7038, 0.9755, 0.6954], ["O", 0.0602, 0.3015, 0.8615], ["O", 0.6641, 0.8085, 0.6947], ["O", 0.8843, 0.867, 0.8361], ["N", 0.1209, 0.2968, 0.6993], ["O", 0.3782, 0.1811, 0.6211], ["O", 0.5181, 0.6813, 0.7761], ["O", 0.5471, 0.7727, 0.9672], ["O", 0.3753, 0.8099, 0.7615], ["O", 0.8319, 0.505, 0.745], ["O", 0.2738, 0.541, 0.7552], ["Y", 0.6456, 0.997, 0.9399], ["Si", 0.2007, 0.9759, 0.8085], ["Si", 0.5086, 0.1326, 0.8907], ["O", 0.9333, 0.2481, 0.8005], ["Y", 0.0027, 0.9523, 0.7624], ["O", 0.4782, 0.2049, 0.9185], ["Si", 0.8124, 0.6435, 0.7437], ["O", 0.7263, 0.5035, 0.9081], ["Si", 0.6144, 0.6435, 0.6986], ["O", 0.8302, 0.095, 0.8724], ["O", 0.7943, 0.5415, 0.86], ["O", 0.1277, 0.7589, 0.9614], ["N", 0.9326, 0.7946, 0.8868], ["O", 0.2807, 0.6175, 0.6226], ["Si", 0.2411, 0.1314, 0.8826], ["N", 0.0168, 0.9907, 0.6318], ["O", 0.9465, 0.7722, 0.7267], ["Si", 0.0077, 0.8799, 0.857], ["O", 0.1803, 0.562, 0.6722], ["N", 0.6368, 0.5663, 0.6713], ["O", 0.2399, 0.319, 0.8283], ["O", 0.1445, 0.0191, 0.7172], ["Si", 0.9835, 0.2303, 0.7205], ["O", 0.6237, 0.8009, 0.9184], ["Y", 0.805, 0.5076, 0.652], ["N", 0.3552, 0.0781, 0.8718], ["Y", 0.2989, 0.3263, 0.9334], ["O", 0.0946, 0.0555, 0.864], ["N", 0.5547, 0.5347, 0.9513], ["O", 0.1935, 0.1026, 0.9147], ["Y", 0.7017, 0.7659, 0.8053], ["N", 0.1117, 0.0712, 0.8024], ["O", 0.831, 0.7209, 0.7739], ["Si", 0.7564, 0.4122, 0.8807], ["O", 0.5371, 0.7623, 0.8332], ["N", 0.1436, 0.3146, 0.9606], ["O", 0.3176, 0.3301, 0.7805], ["O", 0.0286, 0.6068, 0.9161], ["O", 0.531, 0.4693, 0.6224], ["N", 0.1856, 0.9019, 0.7769], ["Si", 0.9919, 0.3063, 0.9497], ["N", 0.0001, 0.4614, 0.9622], ["Si", 0.2947, 0.3852, 0.6961], ["Si", 0.5838, 0.9428, 0.6436], ["Y", 0.3307, 0.72, 0.6995], ["O", 0.3648, 0.5914, 0.9279], ["O", 0.0367, 0.8203, 0.675], ["O", 0.3534, 0.1355, 0.8128], ["Y", 0.4515, 0.4893, 0.75], ["O", 0.5317, 0.2951, 0.6635], ["O", 0.4995, 0.0546, 0.9628], ["O", 0.2085, 0.842, 0.8963], ["O", 0.607, 0.8432, 0.6229], ["Si", 0.3379, 0.9256, 0.6455], ["N", 0.6477, 0.3438, 0.96], ["O", 0.0014, 0.5115, 0.6281], ["O", 0.8369, 0.4525, 0.6909], ["O", 0.3433, 0.3767, 0.6645], ["N", 0.659, 0.6045, 0.7294], ["N", 0.2816, 0.6209, 0.8074], ["Si", 0.5045, 0.4347, 0.6549], ["O", 0.7126, 0.1277, 0.7636], ["O", 0.2921, 0.3038, 0.881], ["N", 0.8544, 0.6251, 0.9569], ["O", 0.3647, 0.3197, 0.7173], ["O", 0.6464, 0.2505, 0.7247], ["N", 0.1863, 0.8529, 0.6275], ["Si", 0.273, 0.8983, 0.8651], ["Si", 0.29, 0.8909, 0.753], ["Si", 0.2696, 0.2185, 0.8056], ["O", 0.3587, 0.1963, 0.9637], ["Si", 0.5186, 0.2026, 0.6349], ["O", 0.4215, 0.8434, 0.6594], ["Si", 0.929, 0.2539, 0.884], ["Si", 0.5987, 0.0917, 0.7384]]}, "definitions": "The barrier for holes is the channel's valence edge less the insulator's, and that for electrons is the insulator's conduction edge less the channel's. By our own rule, the glass's valence edge passes over one filled level for every 20 anions, which in oxides usually puts it 0.2 to 0.7 eV under the highest, and with nitrogen can put it further. Its conduction edge passes over up to as many empty levels that are spread over fewer than ten atoms.", "run_times": ["r²SCAN and HSE06 on the channel's crystal (4 atoms): 11 s on 16 vCPUs (Intel Xeon).", "melt, quench and vibrations of the glass with PET-MAD, 6 runs (115 atoms): 2,592 to 3,062 s each on 4 vCPUs (AMD EPYC).", "r²SCAN relaxation of the glass in the DFT code, 6 runs (115 atoms): 196 to 542 s each on 16 vCPUs (Intel Xeon).", "levels of the glass in the DFT code, once with HSE06 and twice with dielectric-dependent PBE0, 6 runs (115 atoms): 278 to 469 s each on 16 vCPUs (Intel Xeon).", "melt and quench of the insulator on the channel with PET-MAD, 10 runs (298 atoms): 813 to 1,959 s each on 16 vCPUs (AMD EPYC, Intel Xeon).", "r²SCAN relaxation of the stack in the DFT code, 10 runs (388 atoms): 328 to 979 s each on 16 vCPUs (Intel Xeon)."]}